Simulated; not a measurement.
{"formula": "V6WAl2", "space_group": "P-31m", "property": "plasma frequency and Fermi velocity", "method": {"name": "r²SCAN", "program": "The DFT code and BoltzTraP2 26.3.1", "known_error": "In our tests on 28 metals, its plasma frequencies missed the measured ones by 13% in the median and were mostly too high, most of all in the magnets Fe and FeSn, at 1.7 and 2.6 times the measured."}, "notes": ["BoltzTraP2 interpolated the bands from 666 irreducible k-points. The sums over the Fermi surface are at 300 K, without spin–orbit coupling. The plasma frequency is Drude's, unscreened. All electrons are taken to have one mean free path λ, which isn't calculated. Correlations that make electrons heavier are left out.", "These are the figures of the magnetic order that is given, and can change much with that order."], "caution": "The crystal's structure or ground state is in some doubt; see the notes after the results.", "values": {"plasma_frequency_eV": 2.58, "rms_fermi_velocity_1e5_m_per_s": 1.83, "resistivity_times_mean_free_path_1e-16_ohm_m2": 14.7, "lowest_plasma_frequency_eV": 2.27, "highest_plasma_frequency_eV": 3.11, "resistivity_times_mean_free_path_along_best_axis_1e-16_ohm_m2": 10.7, "resistivity_times_mean_free_path_along_worst_axis_1e-16_ohm_m2": 18.0}, "structure": {"cell": {"a": 7.503, "c": 2.599}, "sites": [["V", "6k", 0.3308, 0, 0.344], ["W", "1a", 0, 0, 0], ["Al", "2c", "1/3", "2/3", 0]], "relaxed_in": "r²SCAN", "starting_structure": "a calculated one from the Alexandria database"}, "ground_state": {"method": "r²SCAN", "program": "dft", "energy_above_hull_meV_per_atom": 120, "magnetic_order": "antiferromagnetic", "kind_of_order_is_decided_in_this_method": false}, "notes_on_the_results": {"notes": ["The plasma frequency is 2.27 eV in the ab plane and 3.11 along c, with a root mean square of 2.58. On their own k-mesh, these sums have 1.07 states per eV and atom at the Fermi level.", "The resistivity times λ is 18.0 × 10⁻¹⁶ Ω m² in the ab plane and 10.7 along c, with a harmonic mean of 14.7.", "The remaining notes are on the crystal's structure and ground state.", "The magnetic order is undecided, since the lowest states are too close to rank with confidence. DFT often gives a metal weak moments that the real one lacks, so this one's may not be real."]}, "run_times": {"this_property": ["r²SCAN single point with band energies, 8 runs (18 atoms, 490 k-points, spin-polarised): from 35 s (bands at 44 k-points) to 72 s (bands at 320 k-points) on 16 vCPUs (AMD EPYC), summing to 7.3 min.", "BoltzTraP2, band interpolation and Boltzmann transport, 4 runs (18 atoms): from 7 s (24 bands, 44 irreducible k-points) to 10 s (26 bands, 666 irreducible k-points) on 4 vCPUs (AMD EPYC), summing to 35 s.", "Together these used 2.0 vCPU-hours."]}}